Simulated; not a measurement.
{"formula": "V2O3", "space_group": "P-1", "property": "electric field gradients and quadrupole couplings", "method": {"name": "r²SCAN+U (U = 1 eV on V)", "program": "dft", "known_error": "In our tests on 74 crystals, none a known magnet or with a U, 83 quadrupole couplings lay typically 10% from the measured ones, but small ones can be far off, and in four salts with nearly degenerate d orbitals Fe's Mössbauer splittings were mostly 1.6 to 3 times too large."}, "notes": ["The gradients are for atoms at rest. Vzz is the tensor's principal value of largest size. A coupling is the size of eQVzz/h, for the isotope's tabulated quadrupole moment Q (Stone, IAEA, INDC(NDS)-0833, 2021). A site's number counts its element's sites in the structure's order.", "The gradients are those of the magnetic state, whose order, uneven filling of the orbitals or slight distortion can give a site a gradient or an asymmetry that the structure's symmetry forbids. Where it makes a site's atoms differ, the largest is given. An NQR line leaves out the hyperfine field of that order, which would split it.", "The remaining notes are on the crystal's structure and ground state.", "In our tests on oxides, the gap in r²SCAN with a U missed measured ones by 0.5 eV on average, and was about as often too wide as too narrow.", "r²SCAN+U can choose the wrong magnetic order, or give one to a crystal that really has none.", "With a U, an order of the d orbitals can distort a crystal far more than it really does."], "caution": "Some of these results are doubtful; see the notes after them.", "values": {"sites": {"V1": {"Vzz_1e21_V_per_m2": -6.67, "asymmetry": 0.71, "Vzz_axis": "towards a neighbouring O", "isotope": "51V", "quadrupole_coupling_size_MHz": 8.38, "highest_NQR_line_MHz": 1.7}, "V2": {"Vzz_1e21_V_per_m2": 3.25, "asymmetry": 0.86, "Vzz_axis": "at 42° to its shortest bond (to O)", "isotope": "51V", "quadrupole_coupling_size_MHz": 4.09, "highest_NQR_line_MHz": 0.808}, "V3": {"Vzz_1e21_V_per_m2": -6.09, "asymmetry": 0.81, "Vzz_axis": "towards a neighbouring O", "isotope": "51V", "quadrupole_coupling_size_MHz": 7.65, "highest_NQR_line_MHz": 1.52}, "V4": {"Vzz_1e21_V_per_m2": 4.11, "asymmetry": 0.48, "Vzz_axis": "at 60° to its shortest bond (to O)", "isotope": "51V", "quadrupole_coupling_size_MHz": 5.16, "highest_NQR_line_MHz": 1.08}, "V5": {"Vzz_1e21_V_per_m2": 2.35, "asymmetry": 0.64, "Vzz_axis": "at 89° to its shortest bond (to O)", "isotope": "51V", "quadrupole_coupling_size_MHz": 2.95, "highest_NQR_line_MHz": 0.606}, "V6": {"Vzz_1e21_V_per_m2": -6.22, "asymmetry": 0.77, "Vzz_axis": "towards a neighbouring O", "isotope": "51V", "quadrupole_coupling_size_MHz": 7.82, "highest_NQR_line_MHz": 1.57}, "O1": {"Vzz_1e21_V_per_m2": 1.89, "asymmetry": 0.86, "isotope": "17O", "quadrupole_coupling_size_MHz": 1.17, "highest_NQR_line_MHz": 0.317}, "O2": {"Vzz_1e21_V_per_m2": 2.46, "asymmetry": 0.63, "isotope": "17O", "quadrupole_coupling_size_MHz": 1.52, "highest_NQR_line_MHz": 0.428}, "O3": {"Vzz_1e21_V_per_m2": 0.63, "asymmetry": 0.62, "isotope": "17O", "quadrupole_coupling_size_MHz": 0.391, "highest_NQR_line_MHz": 0.11}, "O4": {"Vzz_1e21_V_per_m2": -1.56, "asymmetry": 0.77, "isotope": "17O", "quadrupole_coupling_size_MHz": 0.963, "highest_NQR_line_MHz": 0.265}, "O5": {"Vzz_1e21_V_per_m2": -2.65, "asymmetry": 0.31, "isotope": "17O", "quadrupole_coupling_size_MHz": 1.64, "highest_NQR_line_MHz": 0.484}, "O6": {"Vzz_1e21_V_per_m2": -1.32, "asymmetry": 0.49, "isotope": "17O", "quadrupole_coupling_size_MHz": 0.818, "highest_NQR_line_MHz": 0.235}, "O7": {"Vzz_1e21_V_per_m2": -2.85, "asymmetry": 0.4, "isotope": "17O", "quadrupole_coupling_size_MHz": 1.77, "highest_NQR_line_MHz": 0.514}, "O8": {"Vzz_1e21_V_per_m2": 1.23, "asymmetry": 0.91, "isotope": "17O", "quadrupole_coupling_size_MHz": 0.761, "highest_NQR_line_MHz": 0.204}, "O9": {"Vzz_1e21_V_per_m2": -1.25, "asymmetry": 0.39, "isotope": "17O", "quadrupole_coupling_size_MHz": 0.772, "highest_NQR_line_MHz": 0.225}}}, "structure": {"cell": {"a": 3.026, "b": 7.525, "c": 13.039, "alpha": 98.7, "beta": 90.99, "gamma": 90.95}, "sites": [["V", "2i", 0.2341, 0.3205, 0.2797], ["V", "2i", 0.2435, 0.9545, 0.8855], ["V", "2i", 0.2436, 0.672, 0.2168], ["V", "2i", 0.2484, 0.3115, 0.9843], ["V", "2i", 0.2497, 0.3709, 0.5694], ["V", "2i", 0.2582, 0.0046, 0.601], ["O", "2i", 0.2342, 0.1864, 0.8269], ["O", "2i", 0.2365, 0.1318, 0.4739], ["O", "2i", 0.2404, 0.4537, 0.4248], ["O", "2i", 0.2524, 0.8538, 0.7112], ["O", "2i", 0.2525, 0.8817, 0.027], ["O", "2i", 0.2569, 0.5521, 0.0749], ["O", "2i", 0.2614, 0.7972, 0.3623], ["O", "2i", 0.2642, 0.2247, 0.1321], ["O", "2i", 0.2754, 0.4861, 0.7304]], "relaxed_in": "r²SCAN+U (U = 1 eV on V)", "starting_structure": "a calculated one from the Materials Project"}, "ground_state": {"method": "r²SCAN+U", "program": "dft", "energy_above_hull_meV_per_atom": 33, "magnetic_order": "antiferromagnetic"}, "notes_on_the_results": {"notes": ["By Löwdin's projections, V1's d orbitals hold 3.28 electrons, and dxy + dx²−y² − (dxz + dyz)/2 − dz² is −0.66, with z along the axis of Vzz; V3's d orbitals hold 3.31 electrons, and dxy + dx²−y² − (dxz + dyz)/2 − dz² is −0.66, with z along the axis of Vzz; V6's d orbitals hold 3.29 electrons, and dxy + dx²−y² − (dxz + dyz)/2 − dz² is −0.63, with z along the axis of Vzz. These counts move charge from anions to cations, so they compare only between sites with like neighbours, and to about 0.03 electron. A positive imbalance makes Vzz more positive, but uneven p orbitals, which aren't counted, often outweigh it.", "Where the asymmetry is near 1, Vzz's sign and axis say little.", "The remaining notes are on the crystal's structure and ground state.", "The crystal's relaxation began in space group P2_1/m with 30 atoms in the primitive cell, and didn't keep that symmetry.", "The crystal lies 33 meV per atom above another structure of this formula, a measured one (COD 1532125) in space group C2/c.", "The electrons with a U may settle in several states, and this is the lowest that a search found in this cell."]}, "run_times": {"this_property": ["r²SCAN+U single point with electric field gradients (60 atoms, 72 k-points, spin-polarised): 4.5 min on 16 vCPUs (AMD EPYC).", "r²SCAN+U single point (60 atoms, 72 k-points, spin-polarised): 5.8 min on 16 vCPUs (AMD EPYC).", "Together these used 2.8 vCPU-hours."]}}